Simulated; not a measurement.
{"formula": "AgHfO(PO4)", "space_group": "C2/c", "property": "effective masses", "method": {"name": "r²SCAN without spin–orbit coupling or phonons, as the bare bands' conductivity masses, averaged over each edge's carriers at 300 K", "program": "The DFT code and BoltzTraP2 26.3.1", "known_error": "We have no test on bands as narrow as its holes', whose masses depend strongly on the functional, and whose real carriers often hop as small polarons, while in our tests the electrons' masses of 12 semiconductors were 8% off HSE06's."}, "notes": ["A carrier's mass is the harmonic mean over directions.", "The distance to the next band is the least at one k-point, among the states within 0.1 eV of the edge.", "The remaining notes are on the crystal's structure and ground state.", "r²SCAN puts Cu's and Ag's filled d levels too high, so such a compound's gap is typically 0.8 to 1.5 eV too narrow, and can close."], "structure": {"cell": {"a": 7.111, "b": 8.708, "c": 7.606, "beta": 117.04}, "sites": [["Ag", "4e", 0, 0.3264, 0.25], ["Hf", "4a", 0, 0, 0], ["P", "4e", 0, 0.6758, 0.25], ["O", "4e", 0, 0.0743, 0.25], ["O", "8f", 0.0737, 0.2227, 0.6275], ["O", "8f", 0.1805, 0.431, 0.887]], "relaxed_in": "r²SCAN", "starting_structure": "a calculated one from the Alexandria database"}, "values": {"electron_mass_mₑ": 0.54, "electron_masses_by_direction_mₑ": {"along b": 0.43, "at 5° from a": 0.6, "at 5° from the normal to the ab plane": 0.64}, "electron_density_of_states_mass_mₑ": 0.54, "effective_density_of_conduction_states_at_300_K_per_cm3": 9.9e+18, "conduction_bottom_at": "Γ", "distance_to_the_next_conduction_band_eV": 0.91, "hole_mass_mₑ": 9.9, "hole_masses_by_direction_mₑ": {"at 11° from the normal to the bc plane": 7.6, "at 11° from c": 8.7, "along b": 18}, "hole_density_of_states_mass_mₑ": 9.5, "effective_density_of_valence_states_at_300_K_per_cm3": 7.4e+20, "valence_top_at": "Γ", "distance_to_the_next_valence_band_eV": 0.0}, "ground_state": {"method": "r²SCAN", "program": "dft", "energy_above_hull_meV_per_atom": 41, "magnetic_order": "none"}, "run_times": {"this_property": ["r²SCAN single point with band energies, 5 runs (16 atoms, 45 k-points): from 10 s (bands at 88 k-points) to 29 s (bands at 320 k-points) on 16 vCPUs (AMD EPYC), summing to 96 s.", "BoltzTraP2, band interpolation and Boltzmann transport (16 atoms, 5 bands, 614 irreducible k-points): 10 s on 4 vCPUs (AMD EPYC).", "Together these used 26 vCPU-minutes."]}}